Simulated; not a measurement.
{"formula": "Ba6Rh2AsBr3", "space_group": "C2/m", "property": "orbital make-up of the electronic states", "method": {"name": "r²SCAN+rVV10, with Löwdin's projections of the states", "program": "our DFT code", "known_error": "In our tests on 61 crystals, our DFT code and VASP agreed within 0.05 eV on a centre and 1 point on a share nine times in ten, but another choice of orbitals often changes a share by 10 to 60% of itself, and typically moves a centre by 0.1 eV, or by 0.3 for an early metal's d and 0.7 for a metal's p."}, "notes": ["Our DFT code projects the states on free atoms' orbitals, made orthogonal by Löwdin's method, and our own script averages over energy, so counts and shares are approximate.", "A shell's centre is the mean energy of the middle 80% of its filled states, over all its element's atoms, and its marks are the means around their 10% and 90% points. Its count includes its share of the bonds, so a formally empty shell has one too.", "Energies are from the valence-band top, and states are counted down to −12 eV, or −17 for Ba 5p, As 4s, As 4p and Br 4p. A shell may have gaps between its marks, so its centre is a mean and needn't be a level. Weight in a distant band can pull a mark far out, and the centre too.", "The shares of the highest filled and the lowest empty state are means over any states that are degenerate with them. Those within 0.3 eV can differ, since a flatter band nearby can outweigh that state.", "The empty d shell of Ba is projected on for the shares, and not for the counts.", "The d shell of Ba is wide enough to take in part of the neighbours' states, so its weight in the filled states can be too high.", "These states are calculated without spin–orbit coupling, which would split Ba 5p and Br 4p.", "The remaining notes are on the crystal's structure and ground state.", "In our tests on compounds of Rh, Ir, Pd, Pt or Au with oxygen or a halogen, the gap in r²SCAN+rVV10 was typically 30 to 50% narrower than HSE06's, which may itself be too wide."], "caution": "Some of these results are doubtful; see the notes after them.", "structure": {"cell": {"a": 7.923, "b": 13.724, "c": 8.273, "beta": 108.65}, "sites": [["Ba", "4i", 0.2747, 0, 0.7894], ["Ba", "8j", 0.2428, 0.1726, 0.2106], ["Rh", "4g", 0, 0.333, 0], ["As", "2a", 0, 0, 0], ["Br", "2d", 0, 0.5, 0.5], ["Br", "4h", 0, 0.1642, 0.5]], "relaxed_in": "r²SCAN+rVV10", "starting_structure": "a calculated one from the Alexandria database"}, "values": {"filled_shells": {"Ba 5p": {"electrons_per_atom": 6.0, "centre_eV": -13.08, "lower_mark_eV": -13.4, "upper_mark_eV": -12.9}, "Rh 4d": {"electrons_per_atom": 9.2, "centre_eV": -0.69, "lower_mark_eV": -1.1, "upper_mark_eV": -0.5}, "As 4s": {"electrons_per_atom": 1.8, "centre_eV": -8.63, "lower_mark_eV": -10.4, "upper_mark_eV": -8.6}, "As 4p": {"electrons_per_atom": 4.9, "centre_eV": -0.75, "lower_mark_eV": -1.7, "upper_mark_eV": -0.4}, "Br 4p": {"electrons_per_atom": 5.8, "centre_eV": -4.35, "lower_mark_eV": -4.6, "upper_mark_eV": -4.1}}, "shares_within_0.3_eV_of_the_valence_band_top_percent": {"Ba 5d": 43, "As 4p": 7, "Rh 4d": 4, "Br 4p": 2, "the rest": 45}, "shares_within_0.3_eV_of_the_conduction_band_bottom_percent": {"Ba 5d": 71, "As 4p": 4, "Br 4p": 2, "Rh 4d": 1, "the rest": 22}, "shares_of_the_highest_filled_state_percent": {"Ba 5d": 55, "Br 4p": 1, "the rest": 43}, "shares_of_the_lowest_empty_state_percent": {"Ba 5d": 60, "As 4p": 14, "the rest": 26}}, "ground_state": {"method": "r²SCAN+rVV10", "program": "our DFT code", "energy_above_hull_meV_per_atom": 2, "magnetic_order": "none"}, "notes_on_the_results": {"notes": ["The highest energy at which Ba 5p holds most of the states is −12.80 eV, and the next band begins 4.10 eV above that.", "The rest of the states lies in shells that aren't named, such as most elements' outer s, or in no orbital, as between the atoms. At the valence-band top it is so large that the named shells are a poor description. Most metals' empty p shells aren't projected on, so their neighbours' counts and shares take in part of that weight."]}, "run_times": {"this_property": ["Our DFT code, r²SCAN+rVV10 single point with density of states, 2 runs (12 atoms, 4×4×4 k-mesh, 567-point k-mesh for the density of states): 76 to 83 s each on 16 vCPUs (Intel Xeon).", "Of these, the runs added for the analysis of the shells (methods run: r²SCAN+rVV10) used 20 vCPU-minutes.", "Of these, the runs added for the analysis of the band edges (methods run: r²SCAN+rVV10) used 22 vCPU-minutes.", "A calculation may also rest on runs that weren't added for it."]}}